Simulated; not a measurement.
{"formula": "Ga3AlSb4", "space_group": "P-43m", "property": "barrier to an ion's migration", "of": {"ion": "Al", "charge": 3, "mechanism": "interstitial", "path": "the easiest"}, "method": {"name": "r²SCAN+rVV10 in a supercell, on paths from nudged elastic bands in the learned potential PET-MAD", "program": "The DFT code, with UPET 0.3.1 and ASE 3.30 for the paths", "known_error": "For insulators' own interstitials we have compared only four barriers with measurements, and plain r²SCAN was 0.2 to 0.4 eV too low for F in three fluorites, and 0.06 for Ag in AgBr."}, "notes": ["The values leave out spin–orbit coupling.", "The remaining notes are on the crystal's structure and ground state.", "Without spin–orbit coupling, a narrow gap in r²SCAN+rVV10 of a compound of Sb, Te, Hg or Tl can be too wide as well as too narrow.", "With spin–orbit coupling a gap in r²SCAN+rVV10 is usually too narrow, so it needn't be nearer the real one than the gap without."], "caution": "Some of these results are doubtful; see the notes after them.", "values": {"barrier_eV": null}, "structure": {"cell": {"a": 6.119}, "sites": [["Ga", "3c", 0, 0.5, 0.5], ["Al", "1a", 0, 0, 0], ["Sb", "4e", 0.2507, 0.2507, 0.2507]], "relaxed_in": "r²SCAN+rVV10", "starting_structure": "an ordered model of a disordered alloy, made by putting other elements into a structure from the Materials Project or the Crystallography Open Database and relaxing it with the learned potential PET-OMat"}, "ground_state": {"method": "r²SCAN+rVV10", "program": "dft", "energy_above_hull_meV_per_atom": 2, "magnetic_order": "none"}, "notes_on_the_results": {"notes": ["No barrier is given, since with the charge of Al as a simple ion, the supercell of one of the interstitial's forms has no gap left, so either that isn't its charge or the supercell is too small.", "The search ran in the learned potential PET-MAD, in a supercell of 64 atoms that repeats every 12.2 Å, with the crystal's lattice held. The interstitial is made by adding Al³⁺, against a uniform background charge. A real interstitial may take a lower charge than that.", "As the potential relaxes it in this supercell, without DFT, the interstitial can rest in several forms. Form A is at (0.26, 0.26, 0.74), with 3 Ga at 2.75 Å and 1 Al at 2.75 Å. Form B, which is 0.05 eV higher, is at (0.00, 0.00, 0.50), with 4 Sb at 2.73 Å, 2 Al at 3.09 Å and 4 Ga at 3.14 Å. Form C, which is 0.23 eV higher, is at (0.50, 0.50, 0.50), with 4 Sb at 2.71 Å and 6 Ga at 3.16 Å. In r²SCAN+rVV10, form B is the lowest, and form A is 0.17 eV higher.", "Energies are counted from the interstitial's lowest form, and the potential's values, in the same supercell, are in brackets. Those, and the lengths of the hops, come from structures that the potential relaxed and DFT didn't. The interstitial's hop calculated in r²SCAN+rVV10 is one from form B to form A, of 2.67 Å along ⟨111⟩, with its saddle at 0.62 eV (0.71).", "The potential's own energies, on structures that it relaxed and DFT didn't, give 0.71 eV in this supercell. Taken as they stand, DFT's give a path in all three directions at 0.62 eV. That figure fails a check, so it may be far off, and doesn't count as a value.", "In the supercell the potential has 0.71 eV for the saddle that limits its own easiest path, and on the same structures, with no atom moved, a second potential, PET-OMat, has 0.91 eV."]}, "run_times": {"this_property": ["The learned potential PET-MAD, relaxations and nudged elastic bands for an interstitial's hops (65 atoms, at least 2 paths, minima and saddles relaxed again with 257 atoms): 2.1 min on 16 vCPUs (Intel Xeon).", "The learned potential PET-MAD, finite-difference Hessian to precondition DFT's steps, 3 runs (65 atoms): 35 to 38 s each on 4 vCPUs (Intel Xeon), summing to 1.8 min.", "r²SCAN+rVV10 single point, 6 runs (65 atoms, 4 k-points, charged cell): 10 to 19 s each on 16 vCPUs (AMD EPYC), summing to 84 s.", "Together these used 63 vCPU-minutes."]}}